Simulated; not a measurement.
{"formula": "Na3Cd2Cl7", "space_group": "Cmc2_1", "property": "electric field gradients and quadrupole couplings", "method": {"name": "r²SCAN", "program": "dft", "known_error": "In our tests on 74 crystals, 83 quadrupole couplings of various elements lay typically 10% from the measured ones, and within 25% four times in five, though small ones can be far off."}, "notes": ["The gradients are for atoms at rest. Vzz is the tensor's principal value of largest size. A coupling is the size of eQVzz/h, for the isotope's tabulated quadrupole moment Q (Stone, IAEA, INDC(NDS)-0833, 2021). A site's number counts its element's sites in the structure's order.", "The remaining notes are on the crystal's structure and ground state.", "The gap of a halide in r²SCAN is typically 25 to 35% too narrow, by our tests."], "caution": "Some of these results are doubtful; see the notes after them.", "structure": {"cell": {"a": 23.464, "b": 6.773, "c": 7.24}, "sites": [["Na", "4a", 0, 0.2245, 0], ["Na", "8b", 0.1918, 0.2501, 0.1828], ["Cd", "8b", 0.1049, 0.2477, 0.5897], ["Cl", "4a", 0, 0.385, 0.6381], ["Cl", "8b", 0.0752, 0.0728, 0.2715], ["Cl", "8b", 0.1337, 0.4353, 0.8953], ["Cl", "8b", 0.2068, 0.1196, 0.54]], "relaxed_in": "r²SCAN", "starting_structure": "a calculated one from the Alexandria database"}, "values": {"sites": {"Na1": {"Vzz_1e21_V_per_m2": -0.55, "asymmetry": 0.64, "isotope": "23Na", "quadrupole_coupling_size_MHz": 1.39, "highest_NQR_line_MHz": 0.74}, "Na2": {"Vzz_1e21_V_per_m2": -0.32, "asymmetry": 0.9, "isotope": "23Na", "quadrupole_coupling_size_MHz": 0.81, "highest_NQR_line_MHz": 0.457}, "Cd": {"Vzz_1e21_V_per_m2": -3.12, "asymmetry": 0.5}, "Cl1": {"Vzz_1e21_V_per_m2": 9.01, "asymmetry": 0.37, "Vzz_axis": "along a", "isotope": "35Cl", "quadrupole_coupling_size_MHz": 17.8, "highest_NQR_line_MHz": 9.1}, "Cl2": {"Vzz_1e21_V_per_m2": 8.83, "asymmetry": 0.29, "Vzz_axis": "at 22° to its shortest bond (to Cd)", "isotope": "35Cl", "quadrupole_coupling_size_MHz": 17.4, "highest_NQR_line_MHz": 8.84}, "Cl3": {"Vzz_1e21_V_per_m2": 9.02, "asymmetry": 0.25, "Vzz_axis": "at 18° to its shortest bond (to Cd)", "isotope": "35Cl", "quadrupole_coupling_size_MHz": 17.8, "highest_NQR_line_MHz": 9.0}, "Cl4": {"Vzz_1e21_V_per_m2": 7.59, "asymmetry": 0.2, "Vzz_axis": "towards a neighbouring Cd", "isotope": "35Cl", "quadrupole_coupling_size_MHz": 15.0, "highest_NQR_line_MHz": 7.54}}}, "ground_state": {"method": "r²SCAN", "program": "dft", "energy_above_hull_meV_per_atom": 21, "magnetic_order": "none"}, "notes_on_the_results": {"notes": ["By Löwdin's projections, Cl1's p orbital along the axis of Vzz holds 1.83 electrons, and the two across it 1.94 each on average; Cl2's p orbital along the axis of Vzz holds 1.84 electrons, and the two across it 1.94 each on average; Cl3's p orbital along the axis of Vzz holds 1.84 electrons, and the two across it 1.94 each on average. These counts move charge from anions to cations, so they compare only between sites with like neighbours, and to about 0.03 electron. In our tests an imbalance of under 0.2 electron followed the gradient poorly.", "Where the asymmetry is near 1, Vzz's sign and axis say little."]}, "run_times": {"this_property": ["r²SCAN single point with electric field gradients (24 atoms, 72 k-points): 19 s on 16 vCPUs (Intel Xeon).", "r²SCAN single point (24 atoms, 72 k-points): 45 s on 16 vCPUs (Intel Xeon).", "Together these used 17 vCPU-minutes."]}}